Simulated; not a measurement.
{"formula": "LaMnSb3", "space_group": "Pbcm", "property": "relaxed structure and formation energy", "method": {"name": "r²SCAN+rVV10", "program": "dft"}, "notes": ["A learned potential took the relaxation's first steps, and DFT finished it. No distortion of lower symmetry was looked for, except any that an order of spins or orbitals brings, so the crystal may be unstable against one.", "The values with spin–orbit coupling rest on a further run, with no atom moved and the spins started along c. All the others leave it out.", "The hull is built from a list of measured and predicted phases of these elements, in the same method. Most of those were relaxed by a learned potential and then loosely by DFT, which in a few left the potential's cell as it was.", "In our tests the cohesive energies of 22 transition metals missed by 0.4 eV per atom on average, and a compound carries its elements' errors in proportion.", "The states at the Fermi level are averaged over about 0.1 eV.", "A label such as Sb1 counts that element's sites, in the structure's order.", "Our list of phases has no other structure of this formula, so none was compared.", "r²SCAN+rVV10 can give a metal moments that are too large, or that the real one lacks, and can choose the wrong order."], "caution": "Some of these results are doubtful; see the notes after them.", "structure": {"cell": {"a": 13.378, "b": 6.277, "c": 6.193}, "sites": [["La", "4d", 0.1903, 0.0047, 0.25], ["Mn", "4c", 0.5884, 0.25, 0], ["Sb", "4c", 0.9985, 0.25, 0], ["Sb", "4d", 0.2795, 0.5083, 0.25], ["Sb", "4d", 0.4352, 0.1059, 0.25]], "relaxed_in": "r²SCAN+rVV10", "before_relaxation": {"source": "a calculated one from the Open Quantum Materials Database", "space_group": "Pbcm", "cell": {"a": 13.379, "b": 6.267, "c": 6.117}, "sites": [["La", "4d", 0.1929, 0.0035, 0.25], ["Mn", "4c", 0.5884, 0.25, 0], ["Sb", "4c", 0.9987, 0.25, 0], ["Sb", "4d", 0.284, 0.505, 0.25], ["Sb", "4d", 0.4375, 0.1025, 0.25]]}}, "values": {"formation_energy_eV_per_atom": -0.711, "energy_above_hull_meV_per_atom": 11, "cohesive_energy_eV_per_atom": 3.93, "band_gap_eV": 0.0, "states_at_fermi_level_per_eV_per_atom": 0.33, "unenhanced_sommerfeld_coefficient_mJ_per_K2_per_mol_of_atoms": 0.79, "density_g_per_cm3": 7.14, "volume_Å3_per_atom": 26.0, "magnetic_order": "ferromagnetic", "kind_of_order_is_decided_in_this_method": false, "net_moment_μB_per_formula_unit": 3.25, "formation_energy_with_spin_orbit_eV_per_atom": -0.713, "band_gap_with_spin_orbit_eV": 0.0, "states_at_fermi_level_with_spin_orbit_per_eV_per_atom": 0.33, "dimensions_of_bonding": 3, "is_polar": false, "nearest_neighbours_Å": {"Mn–Sb": 2.72, "Sb–Sb": 3.1, "La–Sb": 3.32}, "neighbours": {"La": "9 Sb at 3.32 to 3.38 Å", "Mn": "6 Sb (2 at 2.72, 2 at 2.74 and 2 at 2.80 Å) and 2 Mn at 3.10 Å", "Sb1": "4 Sb (2 at 3.10 and 2 at 3.14 Å) and 4 La at 3.37 Å", "Sb2": "2 Mn at 2.80 Å (67° apart), 1 Sb at 3.27 Å and 4 La (2 at 3.32, 1 at 3.34 and 1 at 3.38 Å)", "Sb3": "4 Mn (2 at 2.72 and 2 at 2.74 Å), 1 Sb at 3.27 Å and 1 La at 3.34 Å"}, "shortest_distances_of_other_pairs_Å": {"La–Mn": 3.7}, "lowest_mixture_of_other_formulas": [{"formula": "LaSb2", "space_group": "Cmce", "share_of_atoms": 0.6, "formation_energy_eV_per_atom": -1.043, "structure_is_from": "the Materials Project"}, {"formula": "MnSb", "space_group": "P6_3/mmc", "share_of_atoms": 0.4, "formation_energy_eV_per_atom": -0.24, "structure_is_from": "the Materials Project"}], "energy_above_that_mixture_meV_per_atom": 11}, "notes_on_the_results": {"notes": ["The formation energy is relative to double hcp La, antiferromagnetic δ-Mn (lower in r²SCAN+rVV10 than its usual form) and rhombohedral Sb.", "The relaxed crystal is itself among the listed phases, one built by analogy with a form of LaCrSb₃.", "The magnetic order is undecided, since the lowest states are too close to rank with confidence."], "on_the_method": {"known_error": "On compounds with a large volume per atom in our tests, it missed measured formation enthalpies by 0.06 eV per atom and volumes by 1.7% on average. Its competing phases and elements may have used any of our builds. Put on one zero, their energies agreed within 0.13 meV per atom in nine of ten, but about one magnetic run in fifty ended in another state."}}, "run_times": {"relaxation_and_ground_state": ["The learned potential PET-OMat, first guess at the structure, which DFT may not use (20 atoms): 9 s on 4 vCPUs (AMD EPYC).", "r²SCAN+rVV10 single point (20 atoms, 18 k-points, spin-polarised): 44 s on 4 vCPUs (Intel Xeon).", "r²SCAN+rVV10 single point, 25 runs (spin-polarised): from 13 s (20 atoms, 100 k-points, light settings) to 2.5 min (40 atoms, 60 k-points, light settings) on 16 vCPUs, summing to 19 min.", "r²SCAN+rVV10 relaxation, 4 runs (spin-polarised, 6 steps): from 42 s (20 atoms, 72 k-points) to 4.4 min (20 atoms, 180 k-points) on 16 vCPUs, summing to 8.9 min.", "r²SCAN+rVV10 single point with band energies (20 atoms, 160 k-points, bands at 120 k-points, spin-polarised): 92 s on 16 vCPUs (AMD EPYC).", "r²SCAN+rVV10 single point with density of states (20 atoms, 75 k-points, 600-point k-mesh for the density of states, spin-polarised): 2.4 min on 16 vCPUs (Intel Xeon).", "r²SCAN+rVV10+SOC single point with density of states (20 atoms, 75 k-points, 600-point k-mesh for the density of states): 4.0 min on 16 vCPUs (AMD EPYC).", "Together these used 9.7 vCPU-hours."]}}